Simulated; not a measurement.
{"material": "amorphous LuPrO₃ on monolayer WS₂", "family": "amorphous insulators on monolayer channels", "design": {"channel": "WS2", "host": "Lu", "guest": "Pr", "share": 0.5, "nitrogen": 0}, "what": "one cell of amorphous LuPrO₃", "formula": "Lu19Pr19O57", "method": "Quenched from the melt with the learned potential PET-MAD, which also gave the vibrations, and relaxed with its cell in r²SCAN (our DFT code). The gap with vibrations is from one snapshot, so its difference from the gap at rest is noisy. A gap is at Γ. It passes over one filled level for every 20 anions, and up to as many empty ones that are spread over fewer than ten atoms. The optical permittivity is from r²SCAN in VASP.", "check_against_measurements": {"summary": "This method failed its check, against 20 barriers for holes by photoemission on MoS₂ and WS₂ of one or more layers. A change of insulator was 1.31 eV off (root mean square), where 0.5 was allowed and predicting no change gives 1.28. The values were 1.0 eV off, and the worst, one each of TiO₂ and ZnO, 2.5 eV. Three changes of channel on silica were 0.95 eV off, against 0.57. Six conduction edges by internal photoemission were from 0.4 eV too low to 1.4 eV too high. These figures are from before hydrogen was tethered to the anions in the melt. The channel's gap, which the barrier for electrons subtracts, is unchecked, as are the density, the permittivity and the bonds.", "properties": {}}, "known_limit": "Where our DFT code holds a lanthanide's 4f shell in the core, it uses pslibrary's PAW files with an added f projector. That projector was set by agreement with VASP, so a repeat in VASP isn't wholly independent.", "caveats": ["The learned potential treated Pr as La. DFT has Pr with its 4f shell in the core, so the edges leave out any 4f levels.", "By our own rule, a cell is partly crystallised if its cations' strongest Bragg peak is over half a perfect crystal's. Glassy ones have 0.15 to 0.4 of it, and some lie between.", "The hybrid's gaps of these glasses can miss those of real films by about 2 eV either way. Silica's is 9.9 eV against a measured 8.9 (Afanas'ev and Stesmans, 2000)."], "quench_ps": 13.8, "partly_crystallised": false, "density_g_cm3": 7.475, "optical_permittivity_zz": 3.833, "gap_ev": {"r2scan": 3.533, "hse06": 4.608, "dielectric_dependent_pbe0": 5.434, "dielectric_dependent_pbe0_with_vibrations": 5.154}, "cations": {"Lu": {"anions_around": 5.789, "median_bond_angstrom": 2.202}, "Pr": {"anions_around": 6.368, "median_bond_angstrom": 2.433}}, "largest_force_left_ev_angstrom": 0.046, "structure_from_learned_potential": {"lattice_angstrom": [[11.581, 0.0, 0.0], [0.0, 11.581, 0.0], [0.0, 0.0, 11.581]], "sites_fractional": [["O", 0.415, 0.3416, 0.289], ["O", 0.7081, 0.7755, 0.8892], ["Pr", 0.2418, 0.6616, 0.9771], ["Lu", 0.0924, 0.5785, 0.721], ["Lu", 0.0725, 0.9577, 0.9513], ["O", 0.4689, 0.2639, 0.5868], ["Pr", 0.2368, 0.2283, 0.9557], ["O", 0.5405, 0.4806, 0.5311], ["Lu", 0.3411, 0.932, 0.0133], ["Pr", 0.8544, 0.0909, 0.4785], ["Pr", 0.2864, 0.813, 0.6971], ["Lu", 0.6757, 0.4252, 0.8957], ["O", 0.7052, 0.0758, 0.1034], ["O", 0.0278, 0.9999, 0.3627], ["Lu", 0.9199, 0.7716, 0.588], ["Pr", 0.02, 0.3609, 0.4508], ["Pr", 0.0482, 0.1548, 0.197], ["O", 0.047, 0.7455, 0.2317], ["O", 0.6447, 0.3094, 0.0333], ["O", 0.7676, 0.9742, 0.3373], ["O", 0.8911, 0.7681, 0.4057], ["Pr", 0.8835, 0.1854, 0.8867], ["Lu", 0.9236, 0.883, 0.2507], ["O", 0.0554, 0.6045, 0.9085], ["O", 0.4701, 0.0187, 0.1114], ["Lu", 0.5528, 0.6838, 0.8695], ["O", 0.2745, 0.6067, 0.7754], ["O", 0.7732, 0.8019, 0.1558], ["Pr", 0.5592, 0.136, 0.9577], ["O", 0.1155, 0.5285, 0.3758], ["O", 0.2111, 0.8492, 0.8986], ["Lu", 0.1033, 0.2621, 0.7162], ["Lu", 0.1626, 0.0798, 0.463], ["Pr", 0.2578, 0.4565, 0.2656], ["Pr", 0.6646, 0.8985, 0.7069], ["O", 0.2997, 0.0309, 0.5903], ["Lu", 0.4356, 0.9678, 0.4565], ["O", 0.708, 0.2519, 0.5049], ["O", 0.7266, 0.7113, 0.571], ["Pr", 0.3507, 0.1532, 0.2323], ["Pr", 0.4673, 0.7073, 0.1767], ["Lu", 0.6366, 0.2317, 0.6733], ["Pr", 0.2182, 0.7939, 0.3297], ["O", 0.5791, 0.5533, 0.0286], ["O", 0.9323, 0.8515, 0.9081], ["O", 0.8867, 0.5087, 0.4705], ["O", 0.0429, 0.3361, 0.87], ["O", 0.635, 0.4033, 0.2555], ["O", 0.4327, 0.7676, 0.9761], ["O", 0.5159, 0.8598, 0.3124], ["O", 0.6293, 0.659, 0.3289], ["O", 0.4077, 0.2553, 0.0573], ["O", 0.5296, 0.3046, 0.8127], ["Pr", 0.9998, 0.4416, 0.0338], ["Lu", 0.3889, 0.1343, 0.707], ["O", 0.8993, 0.4987, 0.2068], ["O", 0.7719, 0.3172, 0.7737], ["Pr", 0.7602, 0.2598, 0.198], ["O", 0.5946, 0.5323, 0.7702], ["O", 0.2888, 0.7987, 0.1464], ["O", 0.2787, 0.2754, 0.7556], ["O", 0.8437, 0.9351, 0.6089], ["Pr", 0.7318, 0.5913, 0.1639], ["O", 0.2834, 0.9941, 0.3466], ["O", 0.9126, 0.2267, 0.3286], ["O", 0.0339, 0.1775, 0.5652], ["O", 0.9032, 0.6273, 0.7115], ["O", 0.4863, 0.7658, 0.7174], ["O", 0.5878, 0.8925, 0.5237], ["O", 0.3493, 0.5311, 0.1026], ["O", 0.3415, 0.808, 0.5035], ["O", 0.5189, 0.1196, 0.3487], ["O", 0.0686, 0.1065, 0.8462], ["O", 0.9508, 0.9924, 0.0956], ["Lu", 0.8798, 0.6797, 0.8816], ["Lu", 0.5488, 0.3228, 0.4211], ["O", 0.1791, 0.2256, 0.3551], ["O", 0.0984, 0.4209, 0.6289], ["O", 0.1018, 0.74, 0.6273], ["Lu", 0.7054, 0.8091, 0.4075], ["O", 0.7415, 0.0428, 0.8698], ["Lu", 0.9648, 0.6116, 0.3337], ["Lu", 0.6069, 0.0005, 0.238], ["Pr", 0.4907, 0.6762, 0.4862], ["Lu", 0.4996, 0.402, 0.1207], ["O", 0.3715, 0.0671, 0.8799], ["O", 0.1534, 0.3264, 0.1226], ["O", 0.9116, 0.2589, 0.0692], ["O", 0.5632, 0.0731, 0.7116], ["Lu", 0.7883, 0.92, 0.0053], ["O", 0.202, 0.0579, 0.071], ["O", 0.8167, 0.5278, 0.9689], ["Pr", 0.4213, 0.4323, 0.7023], ["Pr", 0.7473, 0.5202, 0.6027], ["O", 0.3596, 0.6355, 0.3311]]}, "structure_after_r2scan": {"lattice_angstrom": [[11.875, -0.18, -0.174], [-0.18, 11.236, -0.287], [-0.174, -0.287, 11.524]], "sites_fractional": [["O", 0.417, 0.3426, 0.302], ["O", 0.6995, 0.7969, 0.8858], ["Pr", 0.2413, 0.6574, 0.9816], ["Lu", 0.0818, 0.5604, 0.7345], ["Lu", 0.0727, 0.9647, 0.9436], ["O", 0.4648, 0.2589, 0.588], ["Pr", 0.249, 0.2362, 0.9667], ["O", 0.547, 0.4819, 0.5384], ["Lu", 0.3377, 0.9331, 0.0147], ["Pr", 0.857, 0.0917, 0.4695], ["Pr", 0.2782, 0.7989, 0.7014], ["Lu", 0.6696, 0.4243, 0.8995], ["O", 0.7027, 0.0704, 0.1006], ["O", 0.0275, 0.0049, 0.3571], ["Lu", 0.9171, 0.7423, 0.5883], ["Pr", 0.0281, 0.3652, 0.4588], ["Pr", 0.0466, 0.1634, 0.1903], ["O", 0.0593, 0.7339, 0.2386], ["O", 0.6407, 0.3192, 0.0437], ["O", 0.7706, 0.9608, 0.321], ["O", 0.8958, 0.7557, 0.3961], ["Pr", 0.8854, 0.1966, 0.8539], ["Lu", 0.9389, 0.871, 0.2467], ["O", 0.0482, 0.6186, 0.9263], ["O", 0.4705, 0.0237, 0.116], ["Lu", 0.5502, 0.6916, 0.871], ["O", 0.264, 0.6022, 0.7829], ["O", 0.8191, 0.7809, 0.1089], ["Pr", 0.5559, 0.1391, 0.9693], ["O", 0.122, 0.5196, 0.3727], ["O", 0.2046, 0.8513, 0.8965], ["Lu", 0.1181, 0.2571, 0.7163], ["Lu", 0.1595, 0.0873, 0.4622], ["Pr", 0.2607, 0.4489, 0.2636], ["Pr", 0.6644, 0.8924, 0.6975], ["O", 0.2575, 0.0446, 0.6147], ["Lu", 0.4445, 0.9731, 0.477], ["O", 0.7142, 0.2514, 0.5217], ["O", 0.7261, 0.6952, 0.573], ["Pr", 0.3552, 0.1457, 0.2437], ["Pr", 0.4635, 0.7068, 0.1753], ["Lu", 0.6337, 0.2049, 0.6823], ["Pr", 0.2361, 0.7938, 0.331], ["O", 0.5791, 0.5647, 0.0427], ["O", 0.92, 0.883, 0.8793], ["O", 0.9092, 0.5281, 0.4963], ["O", 0.0247, 0.3646, 0.834], ["O", 0.6401, 0.3963, 0.2742], ["O", 0.4258, 0.7683, 0.9728], ["O", 0.4855, 0.8735, 0.3064], ["O", 0.6288, 0.6797, 0.308], ["O", 0.4124, 0.2557, 0.0717], ["O", 0.5314, 0.2857, 0.8152], ["Pr", 0.9905, 0.4457, 0.0256], ["Lu", 0.3823, 0.1344, 0.7147], ["O", 0.891, 0.4776, 0.2068], ["O", 0.7652, 0.3347, 0.7671], ["Pr", 0.7725, 0.2745, 0.1942], ["O", 0.5892, 0.529, 0.7801], ["O", 0.2855, 0.8005, 0.1419], ["O", 0.2878, 0.2872, 0.7754], ["O", 0.8302, 0.9192, 0.5809], ["Pr", 0.7392, 0.5978, 0.1605], ["O", 0.2876, 0.0014, 0.3667], ["O", 0.9139, 0.2288, 0.3268], ["O", 0.025, 0.1794, 0.5662], ["O", 0.8942, 0.6195, 0.7291], ["O", 0.4861, 0.7514, 0.711], ["O", 0.5874, 0.8689, 0.5098], ["O", 0.3492, 0.524, 0.0992], ["O", 0.3443, 0.8113, 0.5139], ["O", 0.5263, 0.1231, 0.3591], ["O", 0.0764, 0.1247, 0.855], ["O", 0.9621, 0.9883, 0.0964], ["Lu", 0.8795, 0.693, 0.8969], ["Lu", 0.5541, 0.3168, 0.4284], ["O", 0.178, 0.2351, 0.3486], ["O", 0.1307, 0.4142, 0.6248], ["O", 0.0943, 0.7232, 0.6378], ["Lu", 0.7247, 0.8065, 0.418], ["O", 0.7124, 0.0825, 0.8201], ["Lu", 0.9745, 0.5992, 0.3319], ["Lu", 0.6005, 0.9999, 0.2454], ["Pr", 0.4976, 0.678, 0.4893], ["Lu", 0.5054, 0.4062, 0.1397], ["O", 0.3753, 0.0655, 0.8842], ["O", 0.1427, 0.3402, 0.1106], ["O", 0.9053, 0.2536, 0.0444], ["O", 0.5279, 0.0413, 0.6551], ["Lu", 0.7955, 0.9317, 0.0076], ["O", 0.2068, 0.0677, 0.0791], ["O", 0.8123, 0.5335, 0.9712], ["Pr", 0.4254, 0.43, 0.7007], ["Pr", 0.7474, 0.498, 0.6135], ["O", 0.3624, 0.6315, 0.3299]]}, "run_times": ["r²SCAN and HSE06 on the channel in our DFT code, 2 runs (3 to 12 atoms): 22 to 28 s each on 16 vCPUs (AMD EPYC, Intel Xeon).", "melt, quench and vibrations of the glass with PET-MAD, 6 runs (95 atoms): 1,451 to 1,990 s each on 4 vCPUs (AMD EPYC).", "r²SCAN relaxation of the glass in our DFT code, 6 runs (95 atoms): 149 to 1,392 s each on 16 vCPUs (AMD EPYC, Intel Xeon).", "levels of the glass in our DFT code, once with HSE06 and twice with dielectric-dependent PBE0, 6 runs (95 atoms): 384 to 648 s each on 16 vCPUs (AMD EPYC).", "melt and quench of the film with PET-MAD, 16 runs (117 atoms): 1,520 to 2,003 s each on 4 vCPUs (AMD EPYC).", "relaxation of the sheet on the film with PET-MAD and D3, 16 runs (153 atoms): 268 to 1,030 s each on 4 vCPUs (AMD EPYC, Intel Xeon).", "r²SCAN+rVV10 relaxation of the stack in our DFT code, 15 runs (153 atoms): 112 to 202 s each on 16 vCPUs (AMD EPYC).", "r²SCAN+rVV10 relaxation of the stack in our DFT code, with no result as it stopped with an error, 2 runs: 18 s each on 16 vCPUs (AMD EPYC)."]}